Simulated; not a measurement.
{"fragment": "SiFI", "formula": "SiFI", "face": "C54-TiSi₂(131)", "about": "Part of a network of reactions for the thermal atomic layer deposition of TiSi2 on itself. The slab was cut from the crystal at rev-vdW-DF2's lattice (a = 4.805, b = 8.267, c = 8.541 Å), and is 7.5 Å thick, with its lowest 50% of atoms held and Si and Ti outermost. In rev-vdW-DF2 its surface energy is 10% above that of the lowest face that was tried, (111), at chemical potentials midway between those of the film's equilibria with its two neighbouring solids. In rev-vdW-DF2's tests of this slab with Cl, CO and an adatom, a finer k-mesh than the energies' moved an energy of adsorption by up to 0.01 eV (0.8%), a wider cell (where the site was the same) by 0.008 eV (0.5%), and more held layers by 0.01 eV (0.7%), where the percentages are of those energies' mean size. By rev-vdW-DF2's static energies this ending would take up more Si even at the film's Si-poor limit, so a lone fragment here binds to a face that would probably be partly covered. The film is taken to be this form of the crystal, though it may grow in another, or be amorphous.", "method": "Plane-wave PAW DFT. rev-vdW-DF2 made the structures and vibrations, from starts that learned potentials proposed, and r²SCAN+rVV10, optB88-vdW and RPBE are single points on those structures. optB88-vdW is close kin to rev-vdW-DF2, so their agreement shows little, and RPBE has no dispersion, so it binds large fragments too weakly. A star marks what is adsorbed. Each fragment is alone in its cell on a clean face, where a film that grows is crowded and rough. Energies are electronic, with no zero-point energy unless they say so. The slab is Ti24Si48, with its lowest 36 atoms held, in a cell of 1.11 nm² by 22.5 Å, with a dipole correction. Its k-mesh is 2×2 shifted for structures and 3×3 shifted for energies, which are extrapolated from a Gaussian smearing of 0.2 eV. Each energy had a search for lower electronic states. rev-vdW-DF2's also tested for a magnet, and the other methods have spin only where it found one. Free molecules and solids were relaxed in rev-vdW-DF2 too, in cells and meshes of their own, and each method has one cutoff for them and the slab. Atoms count as bonded within 1.22 times the sum of their covalent radii plus 0.1 Å, and hollows of different stacking aren't told apart. Wavenumbers are with the slab held still, so by the reduced mass the stretch of a bond to one of its atoms is too low, by up to about half where that atom is much the lighter.", "search": "The learned potential PET-MAD relaxed 112 starts, which were made by docking it at random sites. It then tried 64 changes to the lowest. Another learned potential relaxed 144 more starts. DFT relaxed 2 of the proposed structures.", "known_errors": ["Against 9 binding energies of H, O and small molecules on Ru, Rh and Ir, derived from measurements, the mean absolute error was 0.33 eV (29% of the mean size) in rev-vdW-DF2, 0.49 (43%) in r²SCAN+rVV10, 0.33 (29%) in optB88-vdW and 0.29 (25%) in RPBE. In rev-vdW-DF2, all of them were too strong. RPBE's error is mostly that of NH₃ and two alkanes, which it binds too weakly or not at all. In rev-vdW-DF2, 7 differences between them of over 0.2 eV (0.61 on average) were 25% off, and 100% had the right sign. So rev-vdW-DF2 missed our pass mark (0.2 eV and 25%, with differences under 50% off and 85% right in sign). Trends between faces are barely tested. No measured case had a halogen, a precursor or a large ligand, or was on Mo or a compound.", "A random 75 early fragments were searched again, about three times as hard and from another seed. In rev-vdW-DF2 that found a state over 0.1 eV lower (3% of a mean formation energy) in 6 of them, by at most 0.8 eV. The larger ones among them had had about 50 to 65 starts on PET-MAD, where later ones have 112."], "first_starts_that_became_something_else_on_PET-MAD": {"SiF* + I*": 33, "F* + I* + Si*": 10}, "formation_energy_eV": {"reaction": "HF(g) + SiH4(g) + HI(g) → SiFI* + 3 H2(g)", "rev-vdW-DF2": -3.78, "r²SCAN+rVV10": -3.99, "optB88-vdW": -3.77, "RPBE": -2.84, "range": "1.15 eV, 32% of their mean size (0.22 eV without RPBE)", "signs": "agree"}, "in_rev-vdW-DF2": {"bonded": "F to 1 Ti; Si to 3 Si and 2 Ti; I to 1 Ti", "bonds_to_the_slab_Å": {"F1–Ti(s)": [2.17], "Si2–Si(s)": [2.33, 2.37, 2.56], "Si2–Ti(s)": [2.75, 2.76], "I3–Ti(s)": [2.9]}, "own_bonds_Å": {"F1–Si2": 1.78, "Si2–I3": 2.66}, "bader_charge_e": -0.67, "bader_charges_e": {"F1": -0.85, "Si2": 0.6, "I3": -0.41}, "work_function_eV": {"clean": 4.38, "with_it": 4.58}, "d_band_centre_of_the_bonded_atoms_when_clean_eV": 0.95, "largest_move_of_a_slab_atom_Å": 0.2, "wavenumbers_cm-1": "34 47 101 159 193 228 294 344 502", "structure_Å": "F1 0.00 0.00 1.93; Si2 -1.49 -0.33 1.02; I3 -2.51 -1.97 2.85; Ti(s) 0.94 0.49 0.03; Si(s) -0.48 -1.54 -0.75; Si(s) -3.47 -0.29 -0.62; Si(s) -1.72 1.74 -0.03; Ti(s) -2.68 -2.62 0.02"}, "doubts": ["Some of these results are doubtful; see the notes after them."], "notes_on_the_results": {"doubts": ["In DFT 1 of its 2 starts didn't stay whole, and the lowest of those became SiF* + I*, so this minimum may be a high and short-lived one, whose energy is no guide to how strongly the face binds it."]}, "run_times": ["a search for a fragment's poses with the learned potential PET-MAD (75 atoms): 357 s on 16 vCPUs (AMD EPYC).", "relaxations with a learned potential, and not DFT (75 atoms): 6 s on one shared H100.", "rev-vdW-DF2 relaxation of a slab, 3 runs (72 to 75 atoms): 31 to 51 s each on 16 vCPUs (AMD EPYC, Intel Xeon).", "rev-vdW-DF2 single point on a slab, with a search for lower electronic states, 3 runs (72 to 75 atoms): 17 to 189 s each on 16 vCPUs (AMD EPYC, Intel Xeon).", "r²SCAN+rVV10 single point on a slab, with a search for lower electronic states, 2 runs (72 to 75 atoms): 97 to 121 s each on 16 vCPUs (AMD EPYC, Intel Xeon).", "optB88-vdW single point on a slab, with a search for lower electronic states, 2 runs (72 to 75 atoms): 41 to 112 s each on 16 vCPUs (AMD EPYC, Intel Xeon).", "RPBE single point on a slab, with a search for lower electronic states, 2 runs (72 to 75 atoms): 15 to 38 s each on 16 vCPUs (AMD EPYC, Intel Xeon).", "rev-vdW-DF2 force constants of an adsorbate by finite differences in the DFT code (75 atoms): 1,221 s on 16 vCPUs (Intel Xeon)."]}